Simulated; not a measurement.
{"formula": "PbSO4", "space_group": "Pnma", "property": "surface energy and band edges", "of": {"face": "(2 1 0)", "termination": "O, with O at 0.41 Å and PbSO2 at 1.00 Å beneath it as cut"}, "method": {"name": "r²SCAN on a slab, with HSE06 for the band edges that are marked so", "program": "dft", "known_error": "In our tests on ten faces, ionisation energies were on average 0.4 eV off in HSE06 and 0.8 in r²SCAN, and up to 1.1 and 1.7 too low (MgO), and seven faces' affinities 0.3 and 0.4 eV off on average, and up to 0.9 and 1.2; the surface energy is untested."}, "notes": ["The band edges are the crystal's own, and leave out the face's states in the gap.", "The slab is bare and stoichiometric. A learned potential (PET-OMat) chose its cut and starting positions, from which r²SCAN relaxed it, with its middle held. A reconstruction may have been missed.", "The remaining notes are on the crystal's structure and ground state.", "The gap in r²SCAN is typically 20 to 30% too narrow, by our tests.", "With spin–orbit coupling a gap in r²SCAN is usually too narrow, so it needn't be nearer the real one than the gap without."], "values": {"surface_energy_J_per_m2": 0.31, "ionisation_energy_eV": 7.79, "electron_affinity_eV": 3.1, "ionisation_energy_hse06_eV": 8.46, "electron_affinity_hse06_eV": 2.86, "gap_at_face_eV": 4.51, "filled_surface_states_above_valence_top_eV": 0.18, "tensile_surface_stress_averaged_over_directions_N_per_m": 0.8, "outer_atoms_move_out_from_slab_middle_A": {"O": 0.26}}, "structure": {"cell": {"a": 8.456, "b": 5.417, "c": 6.983}, "sites": [["Pb", "4c", 0.1914, 0.25, 0.1696], ["S", "4c", 0.065, 0.25, 0.6822], ["O", "4c", 0.1957, 0.25, 0.5408], ["O", "4c", 0.4087, 0.25, 0.9081], ["O", "8d", 0.0815, 0.0264, 0.806]], "relaxed_in": "r²SCAN", "starting_structure": "a measured one from the Crystallography Open Database", "slab": {"atoms": 144, "thickness_A": 20.0, "surface_cell": {"a": 6.98, "b": 13.74, "gamma": 90.0}}}, "ground_state": {"method": "r²SCAN", "program": "dft", "energy_above_hull_meV_per_atom": 0, "magnetic_order": "none"}, "notes_on_the_results": {"notes": ["The cut breaks 12.5 Pb–O (2.59 to 2.76 Å) bonds per nm², besides 4.2 Pb–O (3.01 Å) contacts, for the two new faces together.", "The values leave out spin–orbit coupling, which takes the crystal's gap from 4.69 to 4.14 eV, and can move both band edges."]}, "run_times": {"this_property": ["The learned potential PET-OMat, first guess at the structure, which DFT may not use (24 atoms): 17 s on 4 vCPUs (AMD EPYC).", "The learned potential PET-OMat, screening and relaxations of candidate slabs, 4 runs: from 4.8 min (at most 128 atoms, 1 face) to 17 min (at most 128 atoms, 12 faces) on 16 vCPUs, summing to 35 min.", "r²SCAN relaxation in a fixed cell, 4 runs (6 k-points, cell with vacuum): from 42 s (72 atoms, 7 steps) to 93 s (144 atoms, 10 steps) on 16 vCPUs, summing to 3.9 min.", "r²SCAN relaxation in a fixed cell, 4 runs (6 k-points, cell with vacuum): from 51 s (72 atoms, 7 steps) to 2.1 min (48 atoms, 8 steps) on 4 vCPUs, summing to 5.0 min.", "r²SCAN single point, 6 runs (cell with vacuum): from 14 s (48 atoms, 6 k-points) to 77 s (144 atoms, 6 k-points) on 16 vCPUs, summing to 3.5 min.", "r²SCAN single point, 9 runs: from 9 s (24 atoms, 48 k-points) to 83 s (48 atoms, 12 k-points, cell with vacuum) on 4 vCPUs, summing to 5.3 min.", "r²SCAN single point with band energies, 4 runs (cell with vacuum): from 56 s (72 atoms, 8 k-points, bands at 18 k-points) to 2.0 min (72 atoms, 12 k-points, bands at 22 k-points) on 16 vCPUs, summing to 6.3 min.", "r²SCAN single point with band energies (24 atoms, 24 k-points, bands at 1 k-point): 11 s on 4 vCPUs (Intel Xeon 6975P-C).", "HSE06 single point with band energies (24 atoms, 24 k-points, bands at 3 k-points): 14 s on 16 vCPUs (AMD EPYC).", "HSE06 single point, 4 runs (cell with vacuum): from 31 s to 2.1 min (both of those: 48 atoms, 6 k-points) on 16 vCPUs, summing to 5.7 min.", "Together these used 15 vCPU-hours.", "These runs were for 4 cuts of its faces together."]}}